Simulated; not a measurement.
{"formula": "SrCu2Sb2", "space_group": "P4/nmm", "property": "optical response and colour of a metal", "method": {"name": "r²SCAN", "program": "dft", "known_error": "In our tests on 21 metals, its reflectance near 633 nm missed the measured one by 4 percentage points in the median, but by 19 to 28 in copper, TiN and AuAl₂, and in an earlier test by 38 in VN."}, "notes": ["The spectrum is that of independent particles, without local fields or spin–orbit coupling. The free electrons' damping isn't calculated, but taken as 0.1 eV. The transitions between bands are smeared by 0.1 eV, and their lifetimes, which would smooth peaks and dips, are left out.", "A reflectance is a flat surface's at normal incidence, and the colour is that of its mirror reflection in daylight. They and ε are means over polarisations. The film is free-standing and has that mean ε, and the sunlight is AM1.5G. The sphere is far smaller than the wavelength, and a value for a range is a mean over photon energy. The dip is the lowest clear local minimum from 390 to 750 nm, and its place is only rough.", "r²SCAN puts the filled d bands of Cu too high, so any transitions from them begin too low, in a true metal by some tenths of an eV.", "The lowest plasmon is taken as the first energy at which ε₁ rises through zero with an ε₂ under 2, or under 5 if that zero is sharp. The strongest peak of energy loss can lie far higher. Over 8 eV ε₁ often grazes zero, so the plasmon can be many eV wide, and another zero could have counted. Its energy hasn't been tested against measurement."], "caution": "The crystal's structure or ground state is in some doubt; see the notes after the results.", "values": {"unscreened_plasma_energy_of_free_electrons_eV": 4.7, "least_unscreened_plasma_energy_over_polarisations_eV": 2.5, "polarisation_of_plasmon_and_onset": "across c", "lowest_plasmon_eV": 13.43, "interband_onset_eV": null, "reflectance_percent": {"450 nm": 49, "550 nm": 40, "633 nm": 31, "650 nm": 30}, "permittivity_at_633_nm": {"ε1": 9.9, "ε2": 5.1}, "dip_in_reflectance": {"wavelength_nm": 660, "reflectance_percent": 29}, "interband_ε2": {"0.5 eV": 29, "0.75 eV": 18, "1 eV": 12, "1.25 eV": 5.6, "1.5 eV": 3.8, "2 eV": 5.6, "3 eV": 16, "5 eV": 6.9}, "colour_CIELAB": {"L*": 69, "a*": -3, "b*": -10, "C*": 11}, "sunlight_absorbed_by_an_opaque_piece_percent": 49, "daylight_through_a_10_nm_film_percent": 34, "width_of_hyperbolic_range_eV": 0.54, "absorption_of_a_small_sphere_in_water_um2_per_um3": {"400 to 700 nm": 12, "700 to 1350 nm": 9.9}, "mean_interband_ε2_from_800_to_2500_nm": 12}, "structure": {"origin_choice": 2, "cell": {"a": 4.555, "c": 10.802}, "sites": [["Sr", "2c", 0.25, 0.25, 0.237], ["Cu", "2a", 0.75, 0.25, 0], ["Cu", "2c", 0.25, 0.25, 0.6328], ["Sb", "2b", 0.75, 0.25, 0.5], ["Sb", "2c", 0.25, 0.25, 0.8706]], "relaxed_in": "r²SCAN", "starting_structure": "a calculated one from the Alexandria database"}, "ground_state": {"method": "r²SCAN", "program": "dft", "energy_above_hull_meV_per_atom": 0, "magnetic_order": "none"}, "notes_on_the_results": {"notes": ["The free electrons' plasma energy is 4.70 eV (5.5 across c and 2.5 along c). The plasmon is given for light polarised across c, where the crystal conducts best. That polarisation's ε₁ first rises through zero at 1.78 eV, but with an ε₂ of 4.8 that is too damped to count as a plasmon. With such a loss a zero counts only if its width is under a fifth of its energy, and this one's width is 0.41 eV. The lowest zero that is sharp, or has little loss, is the plasmon at 13.43 eV.", "Up to 8 eV, the mean ε₂ of the transitions between bands has a local peak of 19 at 2.8 eV. For light polarised across c, the ε₂ of the transitions between bands is already over 1 at 0.3 eV, the lowest energy that is looked at, so no onset is given. A clear window, in which it stays under 1 just above the plasmon, is looked for only where the plasmon lies under 5 eV.", "At 633 nm, by axis, ε is 4.1 + 5.5i across c and 21 + 4.4i along c. Depending on the polarisation, it reflects 25% across c and 42% along c, a contrast of 17 points.", "Between 0.5 and 5 eV, a small sphere of it in water absorbs with its most prominent peak at 1.66 eV, where its cross-section for each volume is 24 μm² per μm³ and ε is −3.0 + 4.9i for the polarisation that absorbs most. By 5 eV that cross-section has risen further, to 76. The sphere's plasmon needs ε₁ near −3.5 and a small ε₂.", "From 1.04 eV to 1.58 eV the crystal is hyperbolic: ε₁ is negative for one polarisation and positive for another, and in both larger in size than ε₂. The loss matters least at 1.20 eV, where ε is −20 + 10i across c and 6.7 + 2.4i along c. Its lower end is set by the positive ε₁, and just beyond it ε is 3.1 + 3.3i along c. Its upper end is set by the negative ε₁, and just beyond it ε is −5.0 + 5.1i across c.", "The remaining notes are on the crystal's structure and ground state.", "The crystal's relaxation began in space group P2_1/m with 10 atoms in the primitive cell, and ended within 0.03 Å of the higher symmetry of space group P4/nmm.", "Learned potentials relaxed some other structures of this formula and put them higher, and DFT didn't calculate them, so one may still be lower."]}, "run_times": {"this_property": ["r²SCAN single point with independent-particle optics (10 atoms, 256 k-points, 128-point k-mesh for the optics, 154 bands, k·p interpolation between the k-points): 2.8 min on 4 vCPUs (AMD EPYC)."]}}